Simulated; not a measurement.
{"formula": "TiAs2O7", "space_group": "C2/c", "property": "point defect", "of": {"defect": "Ho on Ti's site"}, "method": {"name": "r²SCAN supercell at one k-point, searched from several starting structures in PBEsol, corrected for its size, and set against HSE06's band edges, with the 4f electrons of Ho held in the core, as many as Ho³⁺ has", "program": "VASP 6.6.1, with our DFT code for the band edges and the permittivity, and pydefect 0.10.1 for the correction", "known_error": "This sort of defect wasn't checked systematically, but donors' levels deeper than 0.1 eV were 0.4 eV from measured ones on average, and anion vacancies' 0.6 eV; any level at which the 4f shell of Ho gains or loses an electron is missing, and so is any charge that needs one, and localised holes were up to 0.8 eV too deep; formation energies were 0.5 eV off for Schottky and Frenkel pairs, nearly all in halides, and a like calculation of neutral oxygen vacancies was 0.8 eV off."}, "notes": ["Charges from +1 to −1 were calculated, in a supercell of 80 atoms whose images lie 10.3 Å apart. There, at one mean-value k-point, away from Γ, VASP relaxed ten defect structures with PBEsol, and then, with r²SCAN, the best at each charge that the defect held. A relaxation stops, often at its first step in the second functional, once it is predicted to gain under 4 meV more in the first or 8 meV in the second, and that gain is counted. One that runs out of steps may have up to 50 meV left. The size correction (after Kumagai and Oba) uses a static permittivity of 14 to 21 by axis.", "Only the nearest neighbours are listed, so longer bonds may be left out. In such a compound of Ti, HSE06's gap may be too wide as well as too narrow, and the levels' depths err with it. The edges' error also passes into the formation energies of charged states, and of those with a shallow or localised carrier.", "The remaining notes are on the crystal's structure and ground state.", "In a wide-gap oxide of Ti, V, Nb, Ta, Mo or W, the gap in r²SCAN is typically 0 to 15% below the measured edge of absorption, by our tests."], "caution": "Some of these results are doubtful; see the notes after them.", "structure": {"cell": {"a": 6.903, "b": 7.973, "c": 9.459, "beta": 103.96}, "sites": [["Ti", "4a", 0, 0, 0], ["As", "8f", 0.1945, 0.3664, 0.1988], ["O", "4e", 0, 0.4716, 0.25], ["O", "8f", 0.1059, 0.1817, 0.13], ["O", "8f", 0.1296, 0.1607, 0.6466], ["O", "8f", 0.2408, 0.0086, 0.9228]], "relaxed_in": "r²SCAN", "starting_structure": "a measured one from the Crystallography Open Database"}, "values": {"host_band_gap_eV": 4.58, "stable_charges": [0, -1], "further_charges_may_be_stable": true, "transition_levels": [{"charges": "0/-1", "above_valence_band_eV": 1.16, "below_conduction_band_eV": 3.42, "kind": "hole localised at the defect"}], "formation_energy_with_fermi_level_at_valence_band_top_eV": {"0": 3.4, "-1": 4.57}, "formation_energy_with_fermi_level_in_mid_gap_eV": 2.27, "growth_for_these_energies": {"favours_the_defect": "most", "chemical_potentials_from_elements_at_0_K_eV": {"Ho": -9.99, "Ti": -8.18}, "in_equilibrium_with": ["O₂ gas at 1000 K and 1 bar", "solid AsO₂ from the Materials Project", "solid HoAsO₄ from the Materials Project"]}, "unpaired_electrons_outside_4f_shells": {"0": 1, "-1": 0}, "capture_of_a_carrier": {"charge_before": 0, "captures": "electron", "zero_phonon_line_eV": 3.42, "relaxation_energy_eV": 1.51, "mean_phonon_energy_meV": 52, "huang_rhys_factor": 28.9, "classical_barrier_to_nonradiative_capture_eV": 0.61, "emission_peak_if_radiative_eV": 1.91, "emission_width_at_300_K_eV": 0.75}}, "ground_state": {"method": "r²SCAN", "program": "our DFT code", "energy_above_hull_meV_per_atom": 0, "magnetic_order": "none"}, "notes_on_the_results": {"notes": ["Aligned by the mean electrostatic potential, HSE06's valence-band top lies 0.79 eV below r²SCAN's, and its conduction-band bottom 0.54 eV above r²SCAN's, whose gap is 3.26 eV with the supercell's settings. Unless it is said below, a deep level stays put while those edges move, so its depth changes by that edge's shift.", "At the level (0/−1) the hole is localised on a single O (one with 1 As and 1 Ho neighbours). Its energy is taken from the orbital that it empties, in the distorted cell with that orbital filled, since r²SCAN would spread it out, and moves with the valence-band top from r²SCAN to HSE06. It isn't known whether the defect can turn positive, since no starting structure put a second hole into the first one's distortion.", "At a charge of −1, it has 6 O at 2.12 to 2.19 Å, where Ti had 6 O at 1.93 to 1.97 Å. At a charge of 0 the defect has the localised hole. 72% of its orbital is on one O, with 12% on another O nearby. The first O's bond to As, of 1.63 Å, lengthens by 0.10 Å, and its bond to Ho, of 2.12 Å, lengthens by 0.15 Å. The angle between those two bonds opens from 160° to 169°.", "At a charge of 0 the defect can capture an electron from the conduction-band bottom, which frees 3.42 eV. The atoms then move, by 4.3 amu^½ Å in mass-weighted distance, and give 1.51 eV to phonons, so the emission peaks at 1.91 eV. Of that relaxation, 0.36 eV is the correction for the cell's size, mostly for the ions' polarisation beyond it. The motion and its forces are only those within the cell. By the forces that set off that motion, the phonons' mean energy is 52 meV, and so the Huang–Rhys factor is 29. That makes the band 0.66 eV wide at half its height in the cold, and 0.75 eV at 300 K. The two states' parabolas cross 0.61 eV up, which is the classical barrier to capture without light. Any error in HSE06's gap passes into these energies. Stiff modes rule the phonons' mean energy, so the Huang–Rhys factor is a lower bound. This isn't the light of a transition within Ho's own d or f shells, which wasn't calculated. The electron is taken from its band's edge, though by this method it first traps itself in this crystal, by 0.45 eV, which would lower the zero-phonon line by as much. In our tests in GaN, this method's emission peaks were 0.15 to 0.9 eV too low.", "At a charge of +1 at least one starting structure didn't settle, or rearranged the whole cell, and is left out. The 4f electrons of Ho are held in the core, so any band edge, level or trapping that they would bring is left out. At a charge of +1, r²SCAN's own state would be stable. It is left out, since this method can't put a further hole's energy on the same footing as the trapped first one's, so the defect may well turn positive.", "These further numbers aren't settled. A state at a charge of +1 isn't counted, since this method can't put a further, loosely held hole on the same footing as the trapped first one. If it is counted, then by r²SCAN's own states, at +1, 0 and −1, without the trapped one, (+1/−1) lies 0.96 eV above the valence-band top.", "By this method a hole also traps itself in the perfect crystal, by 0.76 eV, so no more than the rest of its depth binds it to the defect.", "O₂ is taken as no richer than at 1000 K and 1 bar, and all else is at 0 K. With the Fermi level less than 0.02 eV below the conduction-band bottom its energy is below zero, so it would form until it had pushed the Fermi level back.", "Another form of this crystal is 5 meV per atom lower, so this one may be unstable to a distortion that this supercell can't hold."]}, "run_times": {"this_property": ["Our DFT code, r²SCAN single point (20 atoms, 45 k-points): 10 s on 4 vCPUs (AMD EPYC).", "Our DFT code, HSE06 single point with band energies (20 atoms, 30 k-points, bands at 3 k-points): 74 s on 16 vCPUs (AMD EPYC).", "Our DFT code, r²SCAN single point with band energies (20 atoms, 75 k-points, bands at 4 k-points): 29 s on 4 vCPUs (AMD EPYC).", "Our DFT code, r²SCAN DFPT Γ-point phonons, permittivity and Born charges with their ground state (20 atoms, 45 k-points, further k-points of its own for the field's response): 58 s on 16 vCPUs (AMD EPYC).", "pydefect, finite-size charge corrections, 16 runs: 2 to 5 s each on 4 vCPUs (AMD EPYC), summing to 47 s.", "Its runs, timed or not, include those on the perfect crystal, and any on an element, but not those behind its hull of competing phases."]}}